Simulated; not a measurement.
{"formula": "GdZnSbO", "space_group": "P4/nmm", "property": "Bader charges", "method": {"name": "r²SCAN, with Bader's analysis of the density", "program": "our DFT code", "known_error": "In our tests on over 100 crystals, our DFT code's and VASP's mean charges of an element differed by 0.01 e in the median, and by about 0.3 e at most, in perchlorates, where our DFT code's match a calculation with all the electrons."}, "notes": ["A Bader charge is not an oxidation state: in a salt it's usually smaller, and in an alloy it also counts how the atoms share the space.", "Our own script averages the atoms' charges, and gives any maximum of the density on a bond between two like atoms of a non-metal or metalloid to those atoms.", "The values leave out spin–orbit coupling.", "The remaining notes are on the crystal's structure and ground state.", "With spin–orbit coupling a gap in r²SCAN is usually too narrow, so it needn't be nearer the real one than the gap without.", "r²SCAN can choose the wrong magnetic order, or give one to a crystal that really has none."], "caution": "The crystal's structure or ground state is in some doubt; see the notes after the results.", "values": {"mean_charges_e": {"Gd": 2.03, "Zn": 0.35, "Sb": -0.99, "O": -1.39}, "mean_basin_volumes_Å3": {"Gd": 16.5, "Zn": 15.3, "Sb": 34.3, "O": 13.3}}, "structure": {"origin_choice": 2, "cell": {"a": 4.099, "c": 9.463}, "sites": [["Gd", "2c", 0.25, 0.25, 0.3875], ["Zn", "2a", 0.75, 0.25, 0], ["Sb", "2c", 0.25, 0.25, 0.8141], ["O", "2b", 0.75, 0.25, 0.5]], "relaxed_in": "r²SCAN", "starting_structure": "a calculated one, made by putting other elements into a structure from the Materials Project or the Crystallography Open Database and relaxing it with the learned potential PET-OMat"}, "ground_state": {"method": "r²SCAN", "program": "our DFT code", "energy_above_hull_meV_per_atom": 0, "magnetic_order": "antiferromagnetic"}, "notes_on_the_results": {"notes": ["The remaining notes are on the crystal's structure and ground state.", "Without spin–orbit coupling, a narrow gap in r²SCAN of a compound of Sb, Te, Hg or Tl can be too wide as well as too narrow."]}, "run_times": {"this_property": ["Our DFT code, r²SCAN single point with Bader charges (8 atoms, 256 k-points, spin-polarised): 2.1 min on 4 vCPUs (Intel Xeon)."]}}